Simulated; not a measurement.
{"formula": "Nb9O21(PO4)", "space_group": "I-4", "property": "relaxed structure and formation energy", "method": {"name": "r²SCAN", "program": "dft", "known_error": "On oxides and halides in our tests, it missed measured formation enthalpies by 0.07 eV per atom and volumes by 1% on average. Its competing phases and elements may have used any of our builds. Put on one zero, their energies agreed within 0.13 meV per atom in nine of ten, but about one magnetic run in fifty ended in another state."}, "notes": ["The hull is built from a list of measured and predicted phases of these elements, in the same method. Most of those were relaxed by a learned potential and then loosely by DFT, which in a few left the potential's cell as it was.", "In our tests the cohesive energies of 22 transition metals missed by 0.4 eV per atom on average, and a compound carries its elements' errors in proportion.", "A label such as Nb1 counts that element's sites, in the structure's order.", "The formation energy is relative to bcc Nb, black P (measured enthalpies usually start from red P or else from white P, which lies higher) and O₂ molecules.", "The gap in r²SCAN is typically 20 to 30% too narrow, by our tests."], "caution": "Some of these results are doubtful; see the notes after them.", "values": {"formation_energy_eV_per_atom": -2.857, "energy_above_hull_meV_per_atom": 0, "cohesive_energy_eV_per_atom": 6.64, "band_gap_eV": 2.7, "gap_is_direct": false, "least_direct_gap_eV": 2.87, "density_g_per_cm3": 4.48, "volume_Å3_per_atom": 13.41, "magnetic_order": "none", "dimensions_of_bonding": 3, "is_polar": false, "nearest_neighbours_Å": {"P–O": 1.54, "Nb–O": 1.78}, "neighbours": {"Nb1": "6 O (2 at 1.91 and 4 at 2.00 Å) [NbO₆ octahedron]", "Nb2": "6 O at 1.83 to 2.27 Å [NbO₆ octahedron, uneven bonds, angles 75 to 105°]", "Nb3": "6 O (5 at 1.78 to 2.04 and 1 at 2.30 Å) [NbO₆ octahedron, uneven bonds, angles 73 to 106°]", "P": "4 O at 1.54 Å", "O1, O4 and O7": "2 Nb at 1.83 to 2.00 Å (171 to 180° apart)", "O2": "2 Nb at 1.78 and 2.12 Å (178° apart)", "O3": "1 P at 1.54 Å and 1 Nb at 2.03 Å (P–O–Nb 140°)", "O5": "3 Nb (1 at 1.98, 1 at 1.99 and 1 at 2.30 Å, the nearest two 149° apart)", "O6": "3 Nb (1 at 1.94, 1 at 2.04 and 1 at 2.27 Å)"}, "shortest_distances_of_other_pairs_Å": {"Nb–Nb": 3.38}, "lowest_mixture_of_other_formulas": [{"formula": "Nb2O5", "space_group": "C2/c", "share_of_atoms": 0.8, "formation_energy_eV_per_atom": -2.889, "structure_is_from": "the Materials Project"}, {"formula": "NbO(PO4)", "space_group": "P2_1/c", "share_of_atoms": 0.2, "formation_energy_eV_per_atom": -2.694, "structure_is_from": "the Materials Project"}], "energy_above_that_mixture_meV_per_atom": -8}, "measured": ["Measured at an unlisted temperature: a = 15.600 Å and c = 3.828 Å (Roth et al., Acta Crystallographica, 1965; COD 2310145). The relaxed volume is 0.8% larger. In the measured cell, the relaxed fractional coordinates put every atom within 0.18 Å of its measured place. One P atom's 4 nearest O in the measured crystal lie at a mean of 1.65 Å, and in the relaxed one the same atoms lie at a mean of 1.54 Å. Either the calculation or the measurement may be at fault, since published coordinates are often much less sure than the cell.", "Measured: volume 13.31 Å³/atom (diffraction)."], "structure": {"cell": {"a": 15.671, "c": 3.823}, "sites": [["Nb", "2a", 0, 0, 0], ["Nb", "8g", 0.1093, 0.2181, -0.0068], ["Nb", "8g", 0.1131, 0.6709, -0.0036], ["P", "2c", 0, 0.5, 0.25], ["O", "2b", 0, 0, 0.5], ["O", "8g", 0.0106, 0.7198, -0.0097], ["O", "8g", 0.0508, 0.4352, 0.469], ["O", "8g", 0.053, 0.116, -0.0023], ["O", "8g", 0.1128, 0.252, 0.4912], ["O", "8g", 0.1554, 0.3553, -0.0095], ["O", "8g", 0.1753, 0.7799, 0.0175]], "relaxed_in": "r²SCAN", "before_relaxation": {"source": "a measured one from the Crystallography Open Database", "space_group": "I-4", "cell": {"a": 15.6, "c": 3.828}, "sites": [["Nb", "2a", 0, 0, 0], ["Nb", "8g", 0.1094, 0.2188, 0], ["Nb", "8g", 0.1142, 0.669, 0], ["P", "2c", 0, 0.5, 0.25], ["O", "2b", 0, 0, 0.5], ["O", "8g", 0.0175, 0.7271, 0], ["O", "8g", 0.0469, 0.4278, 0.5], ["O", "8g", 0.0521, 0.1121, 0], ["O", "8g", 0.1083, 0.2512, 0.5], ["O", "8g", 0.1461, 0.3536, 0], ["O", "8g", 0.1755, 0.7788, 0]]}}, "notes_on_the_results": {"notes": ["DFT reaches this structure both by itself and after a learned potential has taken the relaxation's first steps. Its relaxation looked for no distortion of lower symmetry, except any that an order of spins or orbitals brings. A separate calculation of its harmonic phonons, in the same method, gave an imaginary mode. That may mean that the crystal would distort at 0 K. These values are for the structure as given.", "Through its 6 O, Nb1 shares corners with 6 Nb (Nb–O–Nb 176 to 180°). Through its 6 O, Nb2 shares edges with 2 Nb, and corners with 5 Nb (Nb–O–Nb 149 to 178°). Through its 6 O, Nb3 shares edges with 2 Nb, and corners with 4 Nb (Nb–O–Nb 148 to 178°) and 1 P. Through its 4 O, P shares corners with 4 Nb.", "Another structure of this formula, one from the Materials Project in space group C2, lies 1 meV per atom below the crystal, which counts as a tie, and has nearly the same volume.", "The relaxed crystal is itself among the listed phases, one from the Materials Project, and the Materials Project or the COD lists a sample in its space group.", "No moments survive from a start with parallel spins.", "The band gap is indirect, from the zone-boundary point k = (0.5, 0.5, 0.5) to the zone-boundary point k = (0.5, 0.5, 0). The least direct gap lies at a point near k = (1, 0, 0.42). Here k is in the reciprocal axes of the conventional cell."]}, "run_times": {"relaxation_and_ground_state": ["The learned potential PET-MAD, first guess at the structure, which DFT may not use (35 atoms): 12 s on 4 vCPUs (Intel Xeon).", "r²SCAN single point, 3 runs (35 atoms): from 15 s (24 k-points, spin-polarised) to 17 s (80 k-points) on 16 vCPUs (AMD EPYC), summing to 48 s.", "r²SCAN relaxation, 2 runs (35 atoms): 16 s (24 k-points, 7 steps) and 19 s (12 k-points, 9 steps) on 16 vCPUs (AMD EPYC).", "r²SCAN single point with band energies, 3 runs (35 atoms, 24 k-points): from 23 s (bands at 30 k-points) to 30 s (bands at 46 k-points) on 16 vCPUs (AMD EPYC), summing to 83 s.", "r²SCAN single point with band energies (35 atoms, 24 k-points, bands at 4 k-points): 21 s on 4 vCPUs (AMD EPYC).", "Together these used 46 vCPU-minutes."]}}